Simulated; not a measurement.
{"formula": "Ni2SbTe3", "space_group": "C2/m", "property": "Bader charges", "method": {"name": "r²SCAN, with Bader's analysis of the density", "program": "our DFT code", "known_error": "In our tests on over 100 crystals, our DFT code's and VASP's mean charges of an element differed by 0.01 e in the median, and by about 0.3 e at most, in perchlorates, where our DFT code's match a calculation with all the electrons."}, "notes": ["Sites are numbered by element in the order of the structure's list, and are given only where an element's atoms differ by 0.05 e or more.", "A Bader charge is not an oxidation state: in a salt it's usually smaller, and in an alloy it also counts how the atoms share the space.", "Our own script averages the atoms' charges, and gives any maximum of the density on a bond between two like atoms of a non-metal or metalloid to those atoms.", "Electrons between the atoms, as in an electride, count as an atom's unless the density has a maximum there.", "The values leave out spin–orbit coupling."], "values": {"mean_charges_e": {"Ni": -0.03, "Sb": 0.26, "Te": -0.06}, "charges_of_unlike_sites_e": {"Ni1": -0.08, "Ni2": 0.1, "Ni3": -0.08}, "mean_basin_volumes_Å3": {"Ni": 13.0, "Sb": 26.4, "Te": 28.3}}, "structure": {"cell": {"a": 13.387, "b": 7.716, "c": 5.323, "beta": 90.18}, "sites": [["Ni", "2a", 0, 0, 0], ["Ni", "2b", 0, 0.5, 0], ["Ni", "4e", 0.25, 0.25, 0], ["Sb", "4i", 0.1668, 0, 0.2515], ["Te", "4i", 0.3293, 0, 0.7619], ["Te", "8j", 0.0852, 0.2442, 0.7618]], "relaxed_in": "r²SCAN", "starting_structure": "a calculated one from the Alexandria database"}, "ground_state": {"method": "r²SCAN", "program": "our DFT code", "energy_above_hull_meV_per_atom": 45, "magnetic_order": "none"}, "notes_on_the_results": {"notes": ["The remaining notes are on the crystal's structure and ground state.", "The crystal's structure is within 0.1 Å of space group P-3m1."]}, "run_times": {"this_property": ["Our DFT code, r²SCAN single point with Bader charges (12 atoms, 320 k-points): 17 s on 16 vCPUs (AMD EPYC)."]}}